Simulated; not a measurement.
{"formula": "Ca2(O2)F2", "space_group": "C2/m", "property": "effective masses", "method": {"name": "r²SCAN without spin–orbit coupling or phonons, as the bare bands' conductivity masses, averaged over each edge's carriers at 300 K", "program": "The DFT code and BoltzTraP2 26.3.1", "known_error": "In our tests against HSE06 with spin–orbit coupling, r²SCAN's mean masses were 8% off for the electrons of 12 semiconductors and 13% off for the holes of nine, which were mostly too light."}, "notes": ["A carrier's mass is the harmonic mean over directions.", "The distance to the next band is the least at one k-point, among the states within 0.1 eV of the edge.", "Values are capped at 50 mₑ. A heavier mass is only rough, and the interpolation's noise can make it far too light.", "Coordinates of k are in the reciprocal axes of the conventional cell.", "The remaining notes are on the crystal's structure and ground state.", "The gap in r²SCAN is typically 20 to 30% too narrow, by our tests."], "caution": "The crystal's structure or ground state is in some doubt; see the notes after the results.", "values": {"electron_mass_mₑ": 1.0, "electron_masses_by_direction_mₑ": {"along b": 0.4, "at 13° from c": 2.7, "at 13° from the normal to the bc plane": 7.3}, "electron_density_of_states_mass_mₑ": 2.8, "effective_density_of_conduction_states_at_300_K_per_cm3": 1.2e+20, "conduction_bottom_at": "near k = (0, 0.51, 0)", "distance_to_the_next_conduction_band_eV": 1.69, "hole_mass_mₑ": 2.1, "hole_masses_by_direction_mₑ": {"along a": 1.1, "along b": 1.8, "normal to the ab plane": "over 50"}, "hole_density_of_states_mass_mₑ": 4.3, "effective_density_of_valence_states_at_300_K_per_cm3": 2.2e+20, "valence_top_at": "zone-boundary point k = (1, 0, 0)", "distance_to_the_next_valence_band_eV": 0.5}, "structure": {"cell": {"a": 5.994, "b": 4.197, "c": 6.156, "beta": 93.66}, "sites": [["Ca", "4i", 0.1999, 0, 0.759], ["O", "4g", 0, 0.3235, 0], ["F", "4i", 0.189, 0, 0.3758]], "relaxed_in": "r²SCAN", "starting_structure": "a calculated one from the Open Quantum Materials Database"}, "ground_state": {"method": "r²SCAN", "program": "dft", "energy_above_hull_meV_per_atom": 27, "magnetic_order": "none"}, "notes_on_the_results": {"notes": ["Holes, whose edge lies at the zone-boundary point k = (1, 0, 0): 1.12 mₑ along a, 1.75 along b and 2100 normal to the ab plane, with a harmonic mean of 2.05. Their density-of-states mass, with all bands and valleys, is 4.28 mₑ. At the edge's own wavevector, the next band lies 0.58 eV lower. Among the states within 0.1 eV of the edge, that vertical distance falls to about 0.50 eV.", "The remaining notes are on the crystal's structure and ground state.", "Another structure of this formula, one from OQMD in space group C2/m too but with its atoms arranged differently, lies 22 meV per atom below the crystal."]}, "run_times": {"this_property": ["r²SCAN single point with band energies, 5 runs (6 atoms, 128 k-points): from 8 s (bands at 260 k-points) to 10 s (bands at 320 k-points) on 4 vCPUs (AMD EPYC), summing to 47 s.", "BoltzTraP2, band interpolation and Boltzmann transport (6 atoms, 2 bands, 701 irreducible k-points): 16 s on 4 vCPUs (AMD EPYC).", "Together these used 4.2 vCPU-minutes."]}}